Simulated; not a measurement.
{"reaction": "SiMe2(OMe)2 + NH3 → SiMe2(NH2)(OMe) + MeOH", "what": "Exchange of OMe in dimethoxydimethylsilane with NH3, in the gas", "ligands": {"Me": "methyl", "OMe": "methoxo", "NH2": "amido"}, "about": "Each species is calculated as one uncharged molecule in vacuum, in its lowest form found, whatever its form in a real solid, liquid or vapour. Molecules are chosen to fill series, and some have never been made.", "series": ["Exchange of X in SiMe2X2 with NH3, in the gas", "Exchange of OMe in SiMe2(OMe)2 with a co-reactant, in the gas"], "method": {"program": "The DFT code, in Gaussian basis sets, with all electrons and scalar relativity (X2C).", "structures": "Shapes, conformers and spins were searched with the learned potential OrbMol-v2. The lowest few of each spin were then relaxed in PBE0-D3(BJ), which also gave the harmonic vibrations. That used x2c-TZVPPall on C and H, and the energies' basis on other atoms.", "energies": "Single points on those structures, each with a search for lower electronic states, in x2c-TZVPPall (quadruple zeta from K on) with added diffuse functions, and with no counterpoise correction. Open shells are unrestricted, and so is a singlet where that lowers it. Each species has the spin that is lowest in ωB97M-V, which is the main method. ωB97M(2) is a double hybrid.", "CCSD(T)": "On restricted Hartree–Fock orbitals, in x2c-TZVPPall, plus MP2's change on going to x2c-QZVPPall with added diffuse functions. Hf to Hg instead have cc-pwCVTZ-PP and cc-pwCVQZ-PP, with core potentials. The valence is correlated, with any shells just under it, and the rest is frozen. It isn't extrapolated to a complete basis.", "thermal_terms": "An ideal gas at 1 bar, of rigid rotors with PBE0-D3(BJ)'s unscaled harmonic vibrations. The entropy of modes under about 100 cm⁻¹ is damped by Grimme's formula. Only one conformer counts, so entropies and free energies of floppy molecules are rough. All the methods share these terms, and the spin–orbit shift.", "charges_and_bond_orders": "Intrinsic charges and spin populations come from the DFT code's own form of intrinsic atomic orbitals, and bond orders are Wiberg–Mayer indices in similar orbitals.", "spin_orbit_coupling": "Only degenerate radicals' first-order lowering is counted, from their PBE0 orbitals, or for a free atom from the DFT code's built-in PBE atom."}, "check_against_measurements": "This reaction counts as unchecked, as the check had too few cases like it. On 30 measured exchange enthalpies (nearly all the mean, per ligand, of replacing all of a centre's halides, methyls or hydrides with HF or water), ωB97M-V is off by a mean of 5 kJ/mol (11%), and passes the marks that were set beforehand.", "check_of_the_search": "Of 139 random reactions that were searched again, with 2.5 times the effort and other random starts, 0 of 263 species and 2 of 32 saddles came out over 4 kJ/mol lower. The largest fall in a barrier was 41 kJ/mol (13%). The reaction enthalpies moved by a mean of 0.1 kJ/mol (0.04%). That leaves out 1 whose repeat hadn't ended.", "products_less_reactants": {"enthalpy_at_298_K_kJ_per_mol": {"ωB97M-V": 50.7, "PBE0-D3(BJ)": 47.0, "r²SCAN-D4": 52.4, "ωB97M(2)": 51.3, "CCSD(T)": 52.6}, "agreement": "The 5 values agree on its sign. They span 6 kJ/mol, or 11% of ωB97M-V's.", "its_parts_kJ_per_mol": {"ωB97M-V electronic energy": 51.8, "spin–orbit shift": 0.0, "PBE0-D3(BJ) zero-point energy": 0.8, "heating to 298 K": -1.9}, "PBE0-D3(BJ)_entropy_at_298_K_J_per_mol_K": 23, "ωB97M-V_Gibbs_energy_at_1_bar_kJ_per_mol": {"298 K": 44, "500 K": 37, "700 K": 30}, "D3(BJ)_dispersion's_part_of_PBE0's_value_kJ_per_mol": 2.3}, "barrier": {"path": "One step, in the reactant's spin, in which one molecule of the co-reactant binds to the centre, and passes a hydrogen to the leaving ligand's donor atom. No other mechanism was searched, and one may be faster. Any complex of the two reactants isn't calculated here. Where a Lewis acid meets a base such as NH3 or H2O, the barrier from their complex can be higher by 100 kJ/mol or more.", "search": "It's the lowest found in 24 tries with the learned potential OrbMol-v2, refined in PBE0-D3(BJ). Only the potential's own saddle, which lies close by, was followed downhill to both sides.", "check_against_measurements": "This kind of step is unchecked, as the check had no such case. A check on 9 measured activation energies (of β-hydride elimination from alkyls of B, Al and Ga, and of the decay of SiH4, Si2H6 and GeH4) missed its marks, as only 5 gave a saddle in PBE0. With ωB97M-V added for such saddles, 9 of the same cases give one, and ωB97M-V is off by a mean of 10 kJ/mol (6.3%), and most on Si2H6, whose saddle lies under its products. Its changes between like molecules are 83% off, and too few are clear for a verdict.", "from_the_separate_reactants_to_the_saddle_without_tunnelling": {"enthalpy_at_298_K_kJ_per_mol": {"ωB97M-V": 128.8, "PBE0-D3(BJ)": 117.0, "r²SCAN-D4": 119.1, "ωB97M(2)": 132.9, "CCSD(T)": 135.3}, "agreement": "The 5 values agree on its sign. They span 18 kJ/mol, or 14% of ωB97M-V's.", "its_parts_kJ_per_mol": {"ωB97M-V electronic energy": 135.3, "spin–orbit shift": 0.0, "PBE0-D3(BJ) zero-point energy": -0.7, "heating to 298 K": -5.8}, "PBE0-D3(BJ)_entropy_at_298_K_J_per_mol_K": -159, "ωB97M-V_Gibbs_energy_at_1_bar_kJ_per_mol": {"298 K": 176, "500 K": 208, "700 K": 239}, "D3(BJ)_dispersion's_part_of_PBE0's_value_kJ_per_mol": -11.4}, "saddle_in_PBE0-D3(BJ)": {"imaginary_wavenumber_cm⁻¹": 931, "breaking": [{"bond": "N–H", "length_Å": 1.202, "order": 0.51}, {"bond": "Si–O", "length_Å": 2.106, "order": 0.3}], "forming": [{"bond": "O–H", "length_Å": 1.27, "order": 0.34}, {"bond": "Si–N", "length_Å": 1.859, "order": 0.63}], "moving_hydrogen's_intrinsic_charge_e": 0.35, "centre's_intrinsic_charge_e": 1.47, "atoms_Å": "Si 0.000 0.000 0.000; C 0.175 1.720 0.713; H 0.085 2.485 -0.059; H 1.127 1.852 1.226; H -0.613 1.903 1.448; C 1.480 -0.927 -0.658; H 2.372 -0.687 -0.079; H 1.312 -2.001 -0.542; H 1.667 -0.726 -1.713; C -0.456 1.069 -2.479; O -0.908 0.294 -1.412; H 0.497 0.707 -2.888; H -1.196 1.035 -3.283; H -0.317 2.122 -2.200; C 1.144 -0.241 2.984; O 0.521 -0.802 1.876; H 2.145 0.126 2.724; H 1.267 -0.987 3.777; H 0.584 0.606 3.406; N -1.404 -0.998 0.699; H -0.697 -1.094 1.667; H -2.260 -0.463 0.759; H -1.600 -1.845 0.181"}}, "rates": {"method": "Transition-state theory for this one path, with no tunnelling or recrossing, for a free precursor molecule in 100 Pa of the co-reactant. It's capped where the step or its reverse would outrun the collisions of hard spheres 5 Å across. Where the two bind by over about 90 kJ/mol, most of the precursor can be held as their complex, and reacts more slowly than this. It's the forward rate alone, in the high-pressure limit, so a small molecule at a reactor's pressure can be far slower, and a surface far faster. The rates aren't checked against measurements, and an error of 10 kJ/mol changes one 8-fold at 300 °C. The methods share their entropies, whose error can be tenfold too, and isn't in the spread.", "200 °C": {"log10_of_the_rate_per_s": {"ωB97M-V": -12.5, "PBE0-D3(BJ)": -11.2, "r²SCAN-D4": -11.4, "ωB97M(2)": -12.9, "CCSD(T)": -13.2}, "spread_across_methods_in_powers_of_ten": 2.0, "in_ωB97M-V": {"set_by": "the saddle", "ΔH_kJ_per_mol": 129, "log10_of_the_prefactor_of_exp(−ΔH/RT)_per_s": 1.8}}, "300 °C": {"log10_of_the_rate_per_s": {"ωB97M-V": -9.9, "PBE0-D3(BJ)": -8.8, "r²SCAN-D4": -9.0, "ωB97M(2)": -10.3, "CCSD(T)": -10.5}, "spread_across_methods_in_powers_of_ten": 1.7, "in_ωB97M-V": {"set_by": "the saddle", "ΔH_kJ_per_mol": 130, "log10_of_the_prefactor_of_exp(−ΔH/RT)_per_s": 1.9}}, "400 °C": {"log10_of_the_rate_per_s": {"ωB97M-V": -8.0, "PBE0-D3(BJ)": -7.1, "r²SCAN-D4": -7.3, "ωB97M(2)": -8.4, "CCSD(T)": -8.5}, "spread_across_methods_in_powers_of_ten": 1.4, "in_ωB97M-V": {"set_by": "the saddle", "ΔH_kJ_per_mol": 130, "log10_of_the_prefactor_of_exp(−ΔH/RT)_per_s": 2.1}}}, "species": [{"species": "SiMe2(OMe)2", "name": "dimethoxydimethylsilane", "formula": "C4H12O2Si", "spin": "singlet", "starts_relaxed": {"by the learned potential": 32, "by DFT, until clearly higher": 1}, "in_PBE0-D3(BJ)": {"bonds_to_the_centre": [{"ligand": "Me", "count": 2, "distances_Å": {"Si–C": 1.856}, "bond_order": 0.85, "relaxed_force_constant_N_per_m": 302, "ligand's_intrinsic_charge_e": -0.31}, {"ligand": "OMe", "count": 2, "distances_Å": {"Si–O": 1.648}, "bond_order": 0.77, "relaxed_force_constant_N_per_m": 445, "ligand's_intrinsic_charge_e": -0.47}], "angles_degrees": {"C–Si–C": [114], "C–Si–O": [105, 112], "O–Si–O": [110]}, "centre's_charge_e": {"intrinsic": 1.55, "Bader": 3.07}, "dipole_moment_D": 0.25, "highest_filled_level_eV": -7.86, "orbital_gap_eV": 7.67, "zero_point_energy_kJ_per_mol": 418.0, "entropy_at_298_K_J_per_mol_K": 431, "strongest_harmonic_infrared_bands_[cm⁻¹,km/mol]": [[815, 130], [868, 127], [879, 180], [1143, 405], [1213, 152]], "atoms_Å": "Si 0.000 0.000 0.000; C 1.191 1.265 -0.651; H 1.466 1.048 -1.685; H 2.103 1.279 -0.051; H 0.757 2.267 -0.615; C 0.663 -1.733 -0.014; H 1.563 -1.812 0.599; H -0.076 -2.438 0.371; H 0.915 -2.040 -1.031; C -2.187 1.055 -1.149; O -1.375 -0.069 -0.906; H -1.691 1.773 -1.809; H -3.104 0.719 -1.636; H -2.456 1.569 -0.220; C -1.238 -0.191 2.376; O -0.358 0.506 1.527; H -0.808 -1.143 2.705; H -2.196 -0.396 1.887; H -1.425 0.423 3.258"}}, {"species": "NH3", "name": "ammonia", "formula": "H3N", "smiles": "N", "spin": "singlet"}, {"species": "SiMe2(NH2)(OMe)", "name": "amino(methoxy)dimethylsilane", "formula": "C3H11NOSi", "spin": "singlet", "starts_relaxed": {"by the learned potential": 32, "by DFT, until clearly higher": 2}, "in_PBE0-D3(BJ)": {"bonds_to_the_centre": [{"ligand": "Me", "count": 2, "distances_Å": {"Si–C": 1.856}, "bond_order": 0.87, "relaxed_force_constant_N_per_m": 304, "ligand's_intrinsic_charge_e": -0.3}, {"ligand": "NH2", "count": 1, "distances_Å": {"Si–N": 1.717}, "bond_order": 0.89, "relaxed_force_constant_N_per_m": 394, "ligand's_intrinsic_charge_e": -0.37}, {"ligand": "OMe", "count": 1, "distances_Å": {"Si–O": 1.656}, "bond_order": 0.74, "relaxed_force_constant_N_per_m": 426, "ligand's_intrinsic_charge_e": -0.48}], "angles_degrees": {"C–Si–C": [114], "C–Si–N": [106, 110], "C–Si–O": [104, 110], "N–Si–O": [114]}, "centre's_charge_e": {"intrinsic": 1.47, "Bader": 3.05}, "dipole_moment_D": 1.41, "highest_filled_level_eV": -7.28, "orbital_gap_eV": 6.98, "zero_point_energy_kJ_per_mol": 374.2, "entropy_at_298_K_J_per_mol_K": 408, "strongest_harmonic_infrared_bands_[cm⁻¹,km/mol]": [[859, 129], [879, 139], [904, 193], [1146, 195], [1278, 91]], "atoms_Å": "Si 0.000 0.000 0.000; C 0.627 -0.548 1.658; H 0.024 -1.367 2.053; H 1.665 -0.880 1.590; H 0.591 0.276 2.375; C -0.095 -1.371 -1.262; H -0.747 -2.176 -0.917; H 0.895 -1.791 -1.448; H -0.486 -1.012 -2.217; N -1.592 0.625 0.151; H -1.831 1.341 0.816; H -2.251 0.593 -0.607; C 0.986 1.856 -1.675; O 1.112 1.129 -0.482; H 1.119 1.217 -2.556; H 1.758 2.627 -1.697; H 0.009 2.348 -1.750"}}, {"species": "MeOH", "name": "methanol", "formula": "CH4O", "smiles": "CO", "spin": "singlet"}], "run_times": ["search over shapes, conformers and spins, with the learned potential OrbMol-v2, 4 runs (4 to 19 atoms): 11 to 49 s each on 4 vCPUs (AMD EPYC).", "PBE0-D3(BJ) relaxations and vibrations, in the DFT code, 2 runs (17 to 19 atoms): 35 s each on 8 vCPUs (AMD EPYC).", "single points in four functionals, with PBE0's charges and bond orders, in the DFT code, 3 runs (17 to 23 atoms): 45 to 116 s each on 8 vCPUs (AMD EPYC).", "PBE0-D3(BJ) relaxations and vibrations, in the DFT code, 2 runs (4 to 6 atoms): 7 to 16 s each on 4 vCPUs (AMD EPYC).", "single points in four functionals, with PBE0's charges and bond orders, in the DFT code, 2 runs (4 to 6 atoms): 15 to 20 s each on 4 vCPUs (AMD EPYC).", "CCSD(T) in a triple-zeta basis, and MP2 in a quadruple-zeta one, in the DFT code, 2 runs (17 to 19 atoms): 53 to 200 s each on 16 vCPUs (AMD EPYC).", "CCSD(T) in a triple-zeta basis, and MP2 in a quadruple-zeta one, in the DFT code, 2 runs (4 to 6 atoms): 3 to 5 s each on 4 vCPUs (AMD EPYC).", "search for the saddle point, with the learned potential OrbMol-v2 (23 atoms): 754 s on 4 vCPUs (AMD EPYC).", "PBE0-D3(BJ) saddle search and vibrations, in the DFT code (23 atoms): 141 s on 8 vCPUs (AMD EPYC).", "CCSD(T) in a triple-zeta basis, and MP2 in a quadruple-zeta one, in the DFT code (23 atoms): 276 s on 32 vCPUs (AMD EPYC)."]}